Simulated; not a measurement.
{"formula": "Ca2RhSbO6", "space_group": "P2_1/c", "property": "Mössbauer parameters", "of": {"nucleus": "121Sb"}, "method": {"name": "r²SCAN", "program": "dft", "known_error": "In our tests its isomer shifts missed 16 measured ones by 0.5 mm/s on average, and its quadrupole couplings missed 83 measured ones of various elements, three of them Sb's, by 10% in the median."}, "notes": ["The parameters are for atoms at rest. Velocities are for the γ ray of 37.13 keV. The coupling is eQVzz, for the ground level's tabulated quadrupole moment Q of −543 mb (Stone, IAEA, INDC(NDS)-0833, 2021).", "The isomer shift is against InSb, from the density at the nucleus by a straight line that is fitted to the measured shifts of 16 sites. In our tests that line put InSb itself at +0.47 mm/s, and not at zero. How well it ranks similar crystals hasn't been tested.", "Spin–orbit coupling is left out, which can move the gradients at and beside Sb. In our tests it moved some heavy elements' by next to nothing, and Bi's in Bi₂Se₃ by over half.", "The remaining notes are on the crystal's structure and ground state.", "In our tests on compounds of Rh, Ir, Pd, Pt or Au with oxygen or a halogen, the gap in r²SCAN was typically 30 to 50% narrower than HSE06's, which may itself be too wide."], "values": {"sites": {"Sb": {"isomer_shift_mm_per_s": 7.6, "quadrupole_coupling_mm_per_s": 0.95, "Vzz_1e21_V_per_m2": -2.16, "asymmetry": 0.13, "Vzz_axis": "at 34° to its shortest bond (to O)"}}}, "structure": {"cell": {"a": 5.426, "b": 5.597, "c": 9.377, "beta": 124.48}, "sites": [["Ca", "4e", 0.2317, 0.0582, 0.7482], ["Rh", "2a", 0, 0, 0], ["Sb", "2d", 0.5, 0, 0.5], ["O", "4e", 0.1517, 0.1952, 0.4496], ["O", "4e", 0.2524, 0.7076, 0.445], ["O", "4e", 0.3572, 0.0344, 0.2539]], "relaxed_in": "r²SCAN", "starting_structure": "a calculated one from the Alexandria database"}, "ground_state": {"method": "r²SCAN", "program": "dft", "energy_above_hull_meV_per_atom": 26, "magnetic_order": "none"}, "notes_on_the_results": {"notes": ["By Löwdin's projections, Sb's valence shell holds 0.98 s and 1.80 p electrons, of which the p orbital along the axis of Vzz holds 0.61 electrons, and the two across it 0.60 each on average. These counts move charge from anions to cations, so they compare only between sites with like neighbours, and to about 0.03 electron. In our tests an imbalance of under 0.2 electron followed the gradient poorly. In a few test crystals an s electron was worth about −19 mm/s of shift, and a p electron +1."]}, "run_times": {"this_property": ["r²SCAN single point with electric field gradients (20 atoms, 168 k-points): 8 s on 16 vCPUs (AMD EPYC).", "r²SCAN single point (20 atoms, 168 k-points): 13 s on 16 vCPUs (AMD EPYC).", "Together these used 5.6 vCPU-minutes."]}}